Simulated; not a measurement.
{"series": "On oxides, a metal atom takes 4 acac", "what_changes": "the surface", "about": "These values are gathered from the members' own records, and the series may have further members that aren't given here. A pair of members is compared in the methods that have both. The methods disagree on it if two put it in opposite orders, each by more than any stated margin, and it's otherwise too close to tell if one is within that margin. Signs are counted likewise. A percentage is null where the mean size is within the margin. Agreement between methods doesn't show that they're right.", "quantities": [{"quantity": "the energy to take up the last ligand from its acid, in eV", "methods_and_checks": ["A model of a step in thermal atomic layer etching. Materials and reagents are varied systematically, so this pair needn't be a known or workable etch. Each value is the energy of its equation's right side less the left, so a large positive one is a very unfavourable step. What isn't in square brackets is a gas. Each gas is the one written molecule, though some would condense or form dimers, as those of Al and Ga do strongly. Plane-wave PAW DFT, with no zero-point terms. Learned potentials proposed the structures, r²SCAN+rVV10 converged them, and any other method is a single point on those. RPBE has no dispersion term, so can put a state that dispersion binds, as it does a large adsorbed molecule, far too high. This sort missed our check against whether acetylacetone etches oxide powders continuously, a little or not at all, which tests only an order. Over 9 cases, the energy of an atom's whole removal from one flat face in r²SCAN+rVV10 put 7 of 20 like pairs (35%) in the measured order, where the mark was 75% and chance gives 50%. So these energies alone don't tell which oxides an acid etches. No other acid was tested. Split afterwards, 4 of 6 pairs of one valence were right, but only 3 of the other 14. The likely reason is that these energies lack the entropy of the gas that is used up, and so favour a metal that takes more ligands. With two or more ligands on the atom, one search alone can miss a far lower form. "], "members": [{"member": "amorphous SiO₂ with 1.4 free OH per nm²", "note": "No reliable value was found."}, {"member": "bare amorphous HfO₂", "note": "[Hf with 3 acac, 3 H] + Hacac → [Hf with 4 acac, 4 H]. With 3 acac, the Hf atom has moved 2.8 Å from its site, and is already partly removed. With 3 acac, a ligand is mainly bonded to a neighbouring Hf atom. With 4 acac, the Hf atom has moved 5.6 Å from its site, and is already partly removed. acac is acetylacetonate. By a learned potential, the surface with 4 acac on its Hf atom and 4 H on its O atoms is metastable by about 0.3 eV. Its own record lists a doubt.", "r²SCAN+rVV10": -0.82, "HSE06-D3(BJ)": -0.68, "rev-vdW-DF2": -0.6, "RPBE": 0.44, "ωB97M-V": -0.94}, {"member": "bare anatase TiO₂(101)", "note": "[Ti with 3 acac, 3 H] + Hacac → [Ti with 4 acac, 4 H]. With 3 acac, 1 proton lies under the surface, and no way there was calculated. So that state's energy isn't that of binding on top. With 3 acac, the Ti atom has moved 3.2 Å from its site, and is already partly removed. With 4 acac, the Ti atom has moved 3.2 Å from its site, and is already partly removed. acac is acetylacetonate. By a learned potential, the surface with 3 acac on its Ti atom and 3 H on its O atoms is metastable by about 0.5 eV. Its own record lists a doubt.", "r²SCAN+rVV10": -0.95, "HSE06-D3(BJ)": -0.84, "rev-vdW-DF2": -0.56, "RPBE": 1.34, "ωB97M-V": -1.02}, {"member": "bare monoclinic HfO₂(-111)", "note": "[Hf with 3 acac, 3 H] + Hacac → [Hf with 4 acac, 4 H]. With 3 acac, 1 proton lies under the surface, and no way there was calculated. So that state's energy isn't that of binding on top. With 4 acac, 1 proton lies under the surface, and no way there was calculated. So that state's energy isn't that of binding on top. With 4 acac, the Hf atom has moved 4.2 Å from its site, and is already partly removed. acac is acetylacetonate. By a learned potential, the surface with 3 acac on its Hf atom and 3 H on its O atoms is metastable by about 1.5 eV. Its own record lists a doubt.", "r²SCAN+rVV10": -1.32, "HSE06-D3(BJ)": -1.37, "rev-vdW-DF2": -1.12, "ωB97M-V": -1.42}, {"member": "bare monoclinic ZrO₂(-111)", "note": "[Zr with 3 acac, 3 H] + Hacac → [Zr with 4 acac, 4 H]. With 3 acac, 1 proton lies under the surface, and no way there was calculated. So that state's energy isn't that of binding on top. With 4 acac, 1 proton lies under the surface, and no way there was calculated. So that state's energy isn't that of binding on top. With 4 acac, the Zr atom has moved 4.2 Å from its site, and is already partly removed. acac is acetylacetonate. By a learned potential, the surface with 3 acac on its Zr atom and 3 H on its O atoms is metastable by about 1.4 eV. Its own record lists a doubt.", "r²SCAN+rVV10": -1.12, "HSE06-D3(BJ)": -1.2, "rev-vdW-DF2": -0.97, "ωB97M-V": -1.27}, {"member": "bare rutile GeO₂(110)", "note": "[Ge with 3 acac, 3 H] + Hacac → [Ge with 4 acac, 4 H]. With 3 acac, the Ge atom has moved 4.5 Å from its site, and is already partly removed. With 4 acac, the Ge atom has moved 6.0 Å from its site, and is already partly removed. acac is acetylacetonate. Its own record lists a doubt.", "r²SCAN+rVV10": -0.43, "HSE06-D3(BJ)": -0.33, "rev-vdW-DF2": -0.03, "ωB97M-V": -0.67}, {"member": "bare rutile SnO₂(110)", "note": "[Sn with 3 acac, 3 H] + Hacac → [Sn with 4 acac, 4 H]. With 3 acac, the Sn atom has moved 6.6 Å from its site, and is already partly removed. With 4 acac, the Sn atom has moved 6.6 Å from its site, and is already partly removed. acac is acetylacetonate. By a learned potential, the surface with 3 acac on its Sn atom and 3 H on its O atoms is metastable by about 1.9 eV. Its own record lists a doubt.", "r²SCAN+rVV10": -2.07, "HSE06-D3(BJ)": -1.9, "rev-vdW-DF2": -1.48, "RPBE": 0.9, "ωB97M-V": -2.29}, {"member": "bare rutile TiO₂(110)", "note": "[Ti with 3 acac, 3 H] + Hacac → [Ti with 4 acac, 4 H]. With 3 acac, the Ti atom has moved 5.5 Å from its site, and is already partly removed. With 4 acac, the Ti atom has moved 6.0 Å from its site, and is already partly removed. acac is acetylacetonate. By a learned potential, the surface with 3 acac on its Ti atom and 3 H on its O atoms is metastable by about 1.1 eV. Its own record lists a doubt.", "r²SCAN+rVV10": -1.05, "HSE06-D3(BJ)": -0.98, "rev-vdW-DF2": -0.82, "RPBE": 0.9, "ωB97M-V": -1.09}]}, {"quantity": "the energy for the atom to leave with its ligands, in eV", "methods_and_checks": ["A model of a step in thermal atomic layer etching. Materials and reagents are varied systematically, so this pair needn't be a known or workable etch. Each value is the energy of its equation's right side less the left, so a large positive one is a very unfavourable step. What isn't in square brackets is a gas. Each gas is the one written molecule, though some would condense or form dimers, as those of Al and Ga do strongly. Plane-wave PAW DFT, with no zero-point terms. Learned potentials proposed the structures, r²SCAN+rVV10 converged them, and any other method is a single point on those. RPBE has no dispersion term, so can put a state that dispersion binds, as it does a large adsorbed molecule, far too high. This sort missed our check against whether acetylacetone etches oxide powders continuously, a little or not at all, which tests only an order. Over 9 cases, the energy of an atom's whole removal from one flat face in r²SCAN+rVV10 put 7 of 20 like pairs (35%) in the measured order, where the mark was 75% and chance gives 50%. So these energies alone don't tell which oxides an acid etches. No other acid was tested. Split afterwards, 4 of 6 pairs of one valence were right, but only 3 of the other 14. The likely reason is that these energies lack the entropy of the gas that is used up, and so favour a metal that takes more ligands. With two or more ligands on the atom, one search alone can miss a far lower form. "], "members": [{"member": "amorphous SiO₂ with 1.4 free OH per nm²", "note": "No reliable value was found."}, {"member": "bare amorphous HfO₂", "note": "[Hf with 4 acac, 4 H] → [vacancy, 4 H] + Hf(acac)₄. With 4 acac, the Hf atom has moved 5.6 Å from its site, and is already partly removed. By a learned potential, the surface with 4 acac on its Hf atom and 4 H on its O atoms is metastable by about 0.3 eV. Its own record lists a doubt.", "r²SCAN+rVV10": 2.88, "HSE06-D3(BJ)": 3.11, "rev-vdW-DF2": 2.31, "RPBE": -0.99, "ωB97M-V": 3.13}, {"member": "bare anatase TiO₂(101)", "note": "[Ti with 4 acac, 4 H] → [vacancy, 4 H] + Ti(acac)₄. With 4 acac, the Ti atom has moved 3.2 Å from its site, and is already partly removed. Around the vacancy, 1 proton lies under the surface, and no way there was calculated. So that state's energy isn't that of binding on top. Its own record lists a doubt.", "r²SCAN+rVV10": 3.37, "HSE06-D3(BJ)": 3.88, "rev-vdW-DF2": 2.72, "RPBE": -0.59, "ωB97M-V": 3.63}, {"member": "bare monoclinic HfO₂(-111)", "note": "[Hf with 4 acac, 4 H] → [vacancy, 4 H] + Hf(acac)₄. With 4 acac, 1 proton lies under the surface, and no way there was calculated. So that state's energy isn't that of binding on top. With 4 acac, the Hf atom has moved 4.2 Å from its site, and is already partly removed. By a learned potential, the surface with 4 acac on its Hf atom and 4 H on its O atoms is metastable by about 1.0 eV. Its own record lists a doubt.", "r²SCAN+rVV10": 4.48, "HSE06-D3(BJ)": 4.81, "rev-vdW-DF2": 3.64, "ωB97M-V": 4.82}, {"member": "bare monoclinic ZrO₂(-111)", "note": "[Zr with 4 acac, 4 H] → [vacancy, 4 H] + Zr(acac)₄. With 4 acac, 1 proton lies under the surface, and no way there was calculated. So that state's energy isn't that of binding on top. With 4 acac, the Zr atom has moved 4.2 Å from its site, and is already partly removed. By a learned potential, the surface with 4 acac on its Zr atom and 4 H on its O atoms is metastable by about 0.8 eV. Its own record lists a doubt.", "r²SCAN+rVV10": 4.2, "HSE06-D3(BJ)": 4.7, "rev-vdW-DF2": 3.5, "RPBE": -0.6, "ωB97M-V": 4.64}, {"member": "bare rutile GeO₂(110)", "note": "[Ge with 4 acac, 4 H] → [vacancy, 4 H] + Ge(acac)₄. With 4 acac, the Ge atom has moved 6.0 Å from its site, and is already partly removed. Its own record lists a doubt.", "r²SCAN+rVV10": 3.5, "HSE06-D3(BJ)": 3.43, "rev-vdW-DF2": 2.64, "ωB97M-V": 3.84}, {"member": "bare rutile SnO₂(110)", "note": "[Sn with 4 acac, 4 H] → [vacancy, 4 H] + Sn(acac)₄. With 4 acac, the Sn atom has moved 6.6 Å from its site, and is already partly removed. By a learned potential, the surface with 4 acac on its Sn atom and 4 H on its O atoms is metastable by about 0.3 eV. Its own record lists a doubt.", "r²SCAN+rVV10": 5.12, "HSE06-D3(BJ)": 5.29, "rev-vdW-DF2": 4.04, "ωB97M-V": 5.66}, {"member": "bare rutile TiO₂(110)", "note": "[Ti with 4 acac, 4 H] → [vacancy, 4 H] + Ti(acac)₄. With 4 acac, the Ti atom has moved 6.0 Å from its site, and is already partly removed. Its own record lists a doubt.", "r²SCAN+rVV10": 3.73, "HSE06-D3(BJ)": 4.29, "rev-vdW-DF2": 3.11, "RPBE": -1.32, "ωB97M-V": 4.17}]}, {"quantity": "the energy of the whole removal from this site, in eV", "methods_and_checks": ["A model of a step in thermal atomic layer etching. Materials and reagents are varied systematically, so this pair needn't be a known or workable etch. Each value is the energy of its equation's right side less the left, so a large positive one is a very unfavourable step. What isn't in square brackets is a gas. Each gas is the one written molecule, though some would condense or form dimers, as those of Al and Ga do strongly. Plane-wave PAW DFT, with no zero-point terms. Learned potentials proposed the structures, r²SCAN+rVV10 converged them, and any other method is a single point on those. RPBE has no dispersion term, so can put a state that dispersion binds, as it does a large adsorbed molecule, far too high. This sort missed our check against whether acetylacetone etches oxide powders continuously, a little or not at all, which tests only an order. Over 9 cases, the energy of an atom's whole removal from one flat face in r²SCAN+rVV10 put 7 of 20 like pairs (35%) in the measured order, where the mark was 75% and chance gives 50%. So these energies alone don't tell which oxides an acid etches. No other acid was tested. Split afterwards, 4 of 6 pairs of one valence were right, but only 3 of the other 14. The likely reason is that these energies lack the entropy of the gas that is used up, and so favour a metal that takes more ligands. With two or more ligands on the atom, one search alone can miss a far lower form. "], "members": [{"member": "amorphous SiO₂ with 1.4 free OH per nm²", "note": "[surface] + 4 Hacac → [vacancy, 4 H] + Si(acac)₄. Around the vacancy, 1 proton lies under the surface, and no way there was calculated. So that state's energy isn't that of binding on top. Around the vacancy, 1 of the surface's own O has changed site. That state's energy includes this, on which the methods can differ much. By a learned potential, the surface without its Si atom and with 4 H in its place is metastable by about 1.1 eV. The reacting Si is in a strained three-membered ring, so it's probably more reactive than most of a silica surface. The whole face can rebuild to a lower form. Its own record lists a doubt.", "r²SCAN+rVV10": -1.88, "HSE06-D3(BJ)": -1.62, "rev-vdW-DF2": -1.39, "RPBE": 0.44, "ωB97M-V": -2.01}, {"member": "bare amorphous HfO₂", "note": "[surface] + 4 Hacac → [vacancy, 4 H] + Hf(acac)₄. Its own record lists a doubt.", "r²SCAN+rVV10": -4.0, "HSE06-D3(BJ)": -3.55, "rev-vdW-DF2": -3.39, "RPBE": -1.95, "ωB97M-V": -4.16}, {"member": "bare anatase TiO₂(101)", "note": "[surface] + 4 Hacac → [vacancy, 4 H] + Ti(acac)₄. Around the vacancy, 1 proton lies under the surface, and no way there was calculated. So that state's energy isn't that of binding on top. Its own record lists a doubt.", "r²SCAN+rVV10": -0.85, "HSE06-D3(BJ)": -0.08, "rev-vdW-DF2": -0.51, "RPBE": 1.09, "ωB97M-V": -0.78}, {"member": "bare monoclinic HfO₂(-111)", "note": "[surface] + 4 Hacac → [vacancy, 4 H] + Hf(acac)₄. Its own record lists a doubt.", "r²SCAN+rVV10": -2.53, "HSE06-D3(BJ)": -2.04, "rev-vdW-DF2": -2.09, "RPBE": -0.85, "ωB97M-V": -2.66}, {"member": "bare monoclinic ZrO₂(-111)", "note": "[surface] + 4 Hacac → [vacancy, 4 H] + Zr(acac)₄. Its own record lists a doubt.", "r²SCAN+rVV10": -2.4, "HSE06-D3(BJ)": -1.87, "rev-vdW-DF2": -1.99, "RPBE": -0.8, "ωB97M-V": -2.54}, {"member": "bare rutile GeO₂(110)", "note": "[surface] + 4 Hacac → [vacancy, 4 H] + Ge(acac)₄. Its own record lists a doubt.", "r²SCAN+rVV10": -1.14, "HSE06-D3(BJ)": -0.68, "rev-vdW-DF2": -0.63, "RPBE": 0.88, "ωB97M-V": -1.29}, {"member": "bare rutile SnO₂(110)", "note": "[surface] + 4 Hacac → [vacancy, 4 H] + Sn(acac)₄. Its own record lists a doubt.", "r²SCAN+rVV10": -1.4, "HSE06-D3(BJ)": -0.76, "rev-vdW-DF2": -0.84, "RPBE": 0.56, "ωB97M-V": -1.49}, {"member": "bare rutile TiO₂(110)", "note": "[surface] + 4 Hacac → [vacancy, 4 H] + Ti(acac)₄. Its own record lists a doubt.", "r²SCAN+rVV10": -1.18, "HSE06-D3(BJ)": -0.45, "rev-vdW-DF2": -0.74, "RPBE": 0.89, "ωB97M-V": -1.15}], "agreement": {"margin": 0.03, "all methods but RPBE": {"on_each_member's_sign": {"agree": 8, "disagree": 0}, "on_each_pair's_order": {"agree": 27, "disagree": 1}}, "all methods": {"on_each_member's_sign": {"agree": 3, "disagree": 5}, "on_each_pair's_order": {"agree": 27, "disagree": 1}}, "HSE06-D3(BJ) against r²SCAN+rVV10": {"on_each_member's_sign": {"agree": 8, "disagree": 0}, "on_each_pair's_order": {"agree": 27, "disagree": 1}, "mean_difference": 0.541, "mean_absolute_difference_as_percent_of_the_mean_size": 28.2, "mean_absolute_difference_in_changes_between_members_as_percent_of_their_mean_size": 16.7}, "rev-vdW-DF2 against r²SCAN+rVV10": {"on_each_member's_sign": {"agree": 8, "disagree": 0}, "on_each_pair's_order": {"agree": 28, "disagree": 0}, "mean_difference": 0.475, "mean_absolute_difference_as_percent_of_the_mean_size": 24.7, "mean_absolute_difference_in_changes_between_members_as_percent_of_their_mean_size": 8.8}, "ωB97M-V against r²SCAN+rVV10": {"on_each_member's_sign": {"agree": 8, "disagree": 0}, "on_each_pair's_order": {"agree": 27, "disagree": 1}, "mean_difference": -0.0875, "mean_absolute_difference_as_percent_of_the_mean_size": 5.9, "mean_absolute_difference_in_changes_between_members_as_percent_of_their_mean_size": 8.0}, "RPBE against r²SCAN+rVV10": {"on_each_member's_sign": {"agree": 3, "disagree": 5}, "on_each_pair's_order": {"agree": 27, "disagree": 0, "too_close_to_tell": 1}, "mean_difference": 1.95, "mean_absolute_difference_as_percent_of_the_mean_size": 101.7, "mean_absolute_difference_in_changes_between_members_as_percent_of_their_mean_size": 22.3}}}, {"quantity": "the energy of the whole removal from the bulk crystal, in eV", "methods_and_checks": ["A model of a step in thermal atomic layer etching. Materials and reagents are varied systematically, so this pair needn't be a known or workable etch. Each value is the energy of its equation's right side less the left, so a large positive one is a very unfavourable step. What isn't in square brackets is a gas. Each gas is the one written molecule, though some would condense or form dimers, as those of Al and Ga do strongly. Plane-wave PAW DFT, with no zero-point terms. Learned potentials proposed the structures, r²SCAN+rVV10 converged them, and any other method is a single point on those. RPBE has no dispersion term, so can put a state that dispersion binds, as it does a large adsorbed molecule, far too high. This sort missed our check against whether acetylacetone etches oxide powders continuously, a little or not at all, which tests only an order. Over 9 cases, the energy of an atom's whole removal from one flat face in r²SCAN+rVV10 put 7 of 20 like pairs (35%) in the measured order, where the mark was 75% and chance gives 50%. So these energies alone don't tell which oxides an acid etches. No other acid was tested. Split afterwards, 4 of 6 pairs of one valence were right, but only 3 of the other 14. The likely reason is that these energies lack the entropy of the gas that is used up, and so favour a metal that takes more ligands. With two or more ligands on the atom, one search alone can miss a far lower form. "], "members": [{"member": "bare anatase TiO₂(101)", "note": "[Ti's share of the crystal] + 4 Hacac → Ti(acac)₄ + 2 H₂O. It doesn't depend on the face. Its own record lists a doubt.", "r²SCAN+rVV10": 0.71, "HSE06-D3(BJ)": 1.28, "rev-vdW-DF2": 0.8, "RPBE": 1.45, "ωB97M-V": 0.73}, {"member": "bare monoclinic HfO₂(-111)", "note": "[Hf's share of the crystal] + 4 Hacac → Hf(acac)₄ + 2 H₂O. It doesn't depend on the face. Its own record lists a doubt.", "r²SCAN+rVV10": -0.03, "HSE06-D3(BJ)": 0.32, "rev-vdW-DF2": 0.08, "RPBE": 0.47, "ωB97M-V": -0.21}, {"member": "bare monoclinic ZrO₂(-111)", "note": "[Zr's share of the crystal] + 4 Hacac → Zr(acac)₄ + 2 H₂O. It doesn't depend on the face. Its own record lists a doubt.", "r²SCAN+rVV10": -0.08, "HSE06-D3(BJ)": 0.34, "rev-vdW-DF2": 0.05, "RPBE": 0.42, "ωB97M-V": -0.23}, {"member": "bare rutile GeO₂(110)", "note": "[Ge's share of the crystal] + 4 Hacac → Ge(acac)₄ + 2 H₂O. It doesn't depend on the face. Its own record lists a doubt.", "r²SCAN+rVV10": 1.31, "HSE06-D3(BJ)": 1.49, "rev-vdW-DF2": 1.34, "RPBE": 1.7, "ωB97M-V": 1.12}, {"member": "bare rutile SnO₂(110)", "note": "[Sn's share of the crystal] + 4 Hacac → Sn(acac)₄ + 2 H₂O. It doesn't depend on the face. Its own record lists a doubt.", "r²SCAN+rVV10": 1.11, "HSE06-D3(BJ)": 1.51, "rev-vdW-DF2": 1.19, "RPBE": 1.73, "ωB97M-V": 1.04}, {"member": "bare rutile TiO₂(110)", "note": "[Ti's share of the crystal] + 4 Hacac → Ti(acac)₄ + 2 H₂O. It doesn't depend on the face. Its own record lists a doubt.", "r²SCAN+rVV10": 0.7, "HSE06-D3(BJ)": 1.26, "rev-vdW-DF2": 0.77, "RPBE": 1.31, "ωB97M-V": 0.75}], "agreement": {"margin": 0.03, "all methods but RPBE": {"on_each_member's_sign": {"agree": 4, "disagree": 2}, "on_each_pair's_order": {"agree": 12, "disagree": 0, "too_close_to_tell": 3}}, "all methods": {"on_each_member's_sign": {"agree": 4, "disagree": 2}, "on_each_pair's_order": {"agree": 12, "disagree": 0, "too_close_to_tell": 3}}, "HSE06-D3(BJ) against r²SCAN+rVV10": {"on_each_member's_sign": {"agree": 4, "disagree": 1, "too_close_to_tell": 1}, "on_each_pair's_order": {"agree": 12, "disagree": 0, "too_close_to_tell": 3}, "mean_difference": 0.413, "mean_absolute_difference_as_percent_of_the_mean_size": 62.9, "mean_absolute_difference_in_changes_between_members_as_percent_of_their_mean_size": 25.0}, "rev-vdW-DF2 against r²SCAN+rVV10": {"on_each_member's_sign": {"agree": 4, "disagree": 1, "too_close_to_tell": 1}, "on_each_pair's_order": {"agree": 13, "disagree": 0, "too_close_to_tell": 2}, "mean_difference": 0.085, "mean_absolute_difference_as_percent_of_the_mean_size": 12.9, "mean_absolute_difference_in_changes_between_members_as_percent_of_their_mean_size": 6.1}, "ωB97M-V against r²SCAN+rVV10": {"on_each_member's_sign": {"agree": 5, "disagree": 0, "too_close_to_tell": 1}, "on_each_pair's_order": {"agree": 13, "disagree": 0, "too_close_to_tell": 2}, "mean_difference": -0.0867, "mean_absolute_difference_as_percent_of_the_mean_size": 16.8, "mean_absolute_difference_in_changes_between_members_as_percent_of_their_mean_size": 18.1}, "RPBE against r²SCAN+rVV10": {"on_each_member's_sign": {"agree": 4, "disagree": 1, "too_close_to_tell": 1}, "on_each_pair's_order": {"agree": 13, "disagree": 0, "too_close_to_tell": 2}, "mean_difference": 0.56, "mean_absolute_difference_as_percent_of_the_mean_size": 85.3, "mean_absolute_difference_in_changes_between_members_as_percent_of_their_mean_size": 21.4}}}]}